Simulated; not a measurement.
{"formula": "LiEuAs2O7", "space_group": "P1", "property": "relaxed structure and formation energy", "method": {"name": "r²SCAN", "program": "dft", "known_error": "On oxides and halides in our tests, it missed measured formation enthalpies by 0.07 eV per atom and volumes by 1% on average. Its competing phases and elements may have used any of our builds. Put on one zero, their energies agreed within 0.13 meV per atom in nine of ten, but about one magnetic run in fifty ended in another state."}, "notes": ["A learned potential took the relaxation's first steps, and DFT finished it. No distortion of lower symmetry was looked for, except any that an order of spins or orbitals brings, so the crystal may be unstable against one.", "The hull is built from a list of measured and predicted phases of these elements, in the same method. Most of those were relaxed by a learned potential and then loosely by DFT, which in a few left the potential's cell as it was.", "A label such as As1 counts that element's sites, in the structure's order.", "Our list of phases has no other structure of this formula, so none was compared.", "r²SCAN puts Eu's filled 4f levels too high, which narrows the gap of a compound of divalent Eu or closes it, and its volume can be 5% too small. It also binds trivalent Eu too weakly, by about 0.6 eV for each Eu atom beyond its usual error, in our test against measurement.", "Beside the open 4f shell of trivalent Ce, Eu or Yb, the gap in r²SCAN usually opens at the 4f levels, and was 4 to 8 times too narrow in our tests on five oxides.", "r²SCAN can choose the wrong magnetic order, or give one to a crystal that really has none."], "caution": "Some of these results are doubtful; see the notes after them.", "structure": {"cell": {"a": 5.163, "b": 5.654, "c": 5.749, "alpha": 103.7, "beta": 98.9, "gamma": 96.04}, "sites": [["Li", "1a", 0, 0, 0], ["Eu", "1a", 0.1879, 0.3842, 0.5878], ["As", "1a", 0.6134, 0.9249, 0.4677], ["As", "1a", 0.788, 0.5099, 0.0398], ["O", "1a", 0.3938, 0.0879, 0.3626], ["O", "1a", 0.4693, 0.6967, 0.5586], ["O", "1a", 0.481, 0.3737, 0.9178], ["O", "1a", 0.7731, 0.8061, 0.2242], ["O", "1a", 0.8757, 0.0907, 0.675], ["O", "1a", 0.9438, 0.3411, 0.2037], ["O", "1a", 0.9759, 0.6226, 0.8658]], "relaxed_in": "r²SCAN", "before_relaxation": {"source": "a calculated one from the Alexandria database", "space_group": "P1", "cell": {"a": 5.273, "b": 5.769, "c": 5.843, "alpha": 104.18, "beta": 98.77, "gamma": 96.37}, "sites": [["Li", "1a", 0, 0, 0], ["Eu", "1a", 0.2111, 0.3869, 0.5916], ["As", "1a", 0.6346, 0.928, 0.4725], ["As", "1a", 0.8088, 0.5126, 0.0429], ["O", "1a", 0.4149, 0.0907, 0.3711], ["O", "1a", 0.4916, 0.6978, 0.562], ["O", "1a", 0.5027, 0.3706, 0.9194], ["O", "1a", 0.7901, 0.8126, 0.2224], ["O", "1a", 0.8985, 0.0921, 0.6811], ["O", "1a", 0.9618, 0.3474, 0.2112], ["O", "1a", 0.9974, 0.6258, 0.8697]]}}, "values": {"formation_energy_eV_per_atom": -1.965, "energy_above_hull_meV_per_atom": 71, "cohesive_energy_eV_per_atom": 4.64, "band_gap_eV": 0.66, "gap_is_direct": false, "least_direct_gap_eV": 0.75, "density_g_per_cm3": 4.39, "volume_Å3_per_atom": 14.48, "magnetic_order": "ferromagnetic", "kind_of_order_is_decided_in_this_method": false, "net_moment_μB_per_formula_unit": 6.0, "dimensions_of_bonding": 3, "is_polar": true, "nearest_neighbours_Å": {"As–O": 1.65, "Li–O": 2.07, "Eu–O": 2.22}, "neighbours": {"Li": "5 O (4 at 2.07 to 2.26 and 1 at 2.59 Å)", "Eu": "6 O at 2.22 to 2.38 Å [EuO₆ octahedron, angles 76 to 107°]", "As1 and As2": "4 O at 1.65 to 1.77 Å [AsO₄ tetrahedron, angles 93 to 119°]", "O1": "1 As at 1.66 Å, 1 Eu at 2.32 Å and 1 Li at 2.59 Å", "O2 and O3": "1 As at 1.65 to 1.66 Å and 1 Eu at 2.22 to 2.25 Å", "O4": "2 As at 1.77 Å (136° apart) and 1 Li at 2.26 Å", "O5, O6 and O7": "1 As at 1.67 to 1.68 Å, 1 Li at 2.07 to 2.08 Å and 1 Eu at 2.31 to 2.38 Å"}, "shortest_distances_of_other_pairs_Å": {"Li–Eu": 3.49}, "lowest_mixture_of_other_formulas": [{"formula": "EuAsO4", "space_group": "I4_1/a", "share_of_atoms": 0.545, "formation_energy_eV_per_atom": -2.302, "structure_is_by_analogy": true}, {"formula": "LiAsO3", "space_group": "R-3", "share_of_atoms": 0.455, "formation_energy_eV_per_atom": -1.716, "structure_is_from": "the Materials Project"}], "energy_above_that_mixture_meV_per_atom": 71}, "notes_on_the_results": {"notes": ["The lowest orders that were compared lie within 1 meV per magnetic atom of each other, so in this method the crystal would order only below about 10 K, if at all, unless other pairs of spins couple more strongly.", "Through its 5 O, Li shares edges with 1 Eu and 1 As, and corners with 2 Eu and 4 As. Through its 6 O, Eu shares an edge with 1 Li, and corners with 2 Li and 6 As. Through its 4 O, As1 shares corners with 3 Li, 3 Eu and 1 As (As–O–As 136°). Through its 4 O, As2 shares an edge with 1 Li, and corners with 1 Li, 3 Eu and 1 As (As–O–As 136°).", "The formation energy is relative to bcc Li, distorted bcc Eu (antiferromagnetic in r²SCAN), black As (not its usual form) and O₂ molecules.", "The EuAsO₄ in the mixture lies 9 meV per atom below a measured form, which is in space group I4_1/amd (COD 8103016).", "Its Eu has a moment of about 6 μB, which marks it as trivalent, or nearly so. The real trivalent ion has no moment in its ground state, since its orbital moment, which is left out here, cancels its spin. r²SCAN also puts its one empty majority-spin 4f level at or just above the Fermi level, which closes any real gap or makes it far too narrow.", "The magnetic order is undecided, since the lowest states are too close to rank with confidence.", "The band gap is indirect, from the zone-boundary point k = (0.5, 0.5, −0.5) to a point near k = (0.16, −0.55, 0.3). Both edges of the gap belong to the majority spin. The least direct gap within one spin lies at the zone-boundary point k = (0.5, 0.5, −0.5). Here k is in the reciprocal axes of the conventional cell."]}, "run_times": {"relaxation_and_ground_state": ["The learned potential PET-OMat, first guess at the structure, which DFT may not use (11 atoms): 10 s on 4 vCPUs (AMD EPYC).", "r²SCAN single point (11 atoms, 60 k-points, spin-polarised): 35 s on 4 vCPUs (Intel Xeon).", "r²SCAN single point, 15 runs (spin-polarised): from 10 s (11 atoms, 120 k-points, light settings) to 63 s (11 atoms, 288 k-points) on 16 vCPUs, summing to 6.2 min.", "r²SCAN relaxation (11 atoms, 120 k-points, spin-polarised, 10 steps): 21 s on 16 vCPUs (AMD EPYC).", "r²SCAN single point with band energies, 2 runs (11 atoms, 288 k-points, spin-polarised): 48 s (bands at 52 k-points) and 1.9 min (bands at 436 k-points) on 16 vCPUs (Intel Xeon).", "Together these used 2.5 vCPU-hours."]}}